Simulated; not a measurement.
{"property": "hyperfine couplings of a paramagnetic defect, as ESR and ENDOR would see them", "host": "rutile GeO₂", "formula": "GeO2", "defect": "Cr on a site of Ge", "symbol": "Cr_Ge", "charge": 0, "spin_S": "1", "method": "Every coupling is calculated by DFT, and not measured, in the plane-wave PAW program VASP 6.6.1 (a patched build), with the tensors as in Szász, Hornos, Marsman and Gali (Phys. Rev. B 88, 075202). Each is under its method's name: the screened hybrid HSE06; DD-PBE0, an unscreened hybrid with a share of 1/ε∞ = 0.249 of exact exchange (with ε∞ from r²SCAN in our DFT code); the meta-GGA r²SCAN; or the GGA PBEsol. With less exact exchange a trapped carrier tends to spread further. The cell has 144 sites, on r²SCAN's lattice from our DFT code, with the Γ point alone, a cutoff of 400 eV and the PAW files Cr_pv, Ge_d_GW and O. The starting structure and the spin came from an earlier search over sites, shapes and spins, in r²SCAN and HSE06 in our DFT code. HSE06 relaxed it at that spin, aiming at forces under 0.05 eV/Å. Each method was then made self-consistent at that one structure and spin, from HSE06's orbitals. The contact term includes VASP's perturbative term for the core's polarisation at Cr and O, which VASP finds with a GGA's potential in every method. It leaves out the frozen core's polarisation at Ge. No zero-field splitting is given, since this method can't give one for spins on heavier atoms or on separate anions. The calculation is scalar-relativistic, with no spin–orbit coupling, and so has no g shift and no orbital term. It has no vibrations either. Nuclear spins, moments and abundances are from EasySpin's table, after Stone (IAEA INDC(NDS)-0658 and 0650).", "lab_check": "For transition-metal guests' own nuclei, the method missed its check against 28 measured couplings: HSE06's median error in a coupling's size was 39%, with 8 within 30%. DD-PBE0's was 39%, r²SCAN's 51% and PBEsol's 48%. Even the 16 d³ and d⁵ ions of V to Fe, which have little orbital moment, were all too small in size in HSE06, by 30 to 57%. The 5 d⁷ and d⁸ ions of Co, Ni and Cu, whose orbital term is left out, were all too large, by 15 to 216%. For nuclei other than transition-metal guests' own, the method passed its check against 73 measured couplings of 45 centres: HSE06's median error in a coupling's size was 7%, with 65 within 30%. DD-PBE0's was 7%, r²SCAN's 10% and PBEsol's 19%. HSE06's median error in 16 measured quadrupole couplings' sizes was 8%, and 58 of 71 centres had the point group of their source's model. Signs weren't checked, and many of the measured values were read from abstracts or from others' tables. Another 8 measured centres have no finished calculation.", "known_error": "In tests in HSE06 on a few centres, the largest coupling of the atom with the most spin changed by up to 7% in a cell twice as large (5 centres, in SiC, AlN, Si₃N₄ and HfO₂), by up to 3% with a higher cutoff and finer grids (9 centres), and by under 1% when relaxed further (10). In the first two of those tests, weaker couplings changed by up to 11% and 6%. All of those were at the Γ point. For five more centres in smaller cells of InGaZnO₄, In₂O₃ and ZnO, three of them at a mean-value point, the higher cutoff and finer grids changed none by over 4%. In narrower gaps the spin reaches further, and the errors are larger: for Se⁺ in Si, in PBEsol, 512 sites on a mesh changed the nearest Si's coupling by about 20%, and a weaker one by over a factor of two. Each PAW file was tested on a few small radicals or free ions, against all-electron X2C in PySCF in the same functional, with the coupling's operator by our own code. Each isotope below has VASP's error in a for the worst test with s-like spin, and for the worst with pure p or d spin, whose a comes from polarisation alone, where there was such a test. Those errors are percentages of the all-electron HSE06 value, and a positive one lies on the side away from zero. With p or d spin, much of r²SCAN's and PBEsol's difference from HSE06 in a is this error in the core's treatment, so b and the atoms' spins compare the functionals more fairly. The field gradients weren't tested in that way. Quadrupole couplings of B, Zn, Ga, Ge and In may be somewhat off. Searching 47 defects again, with three times the random moves, found a state that was over 0.1 eV lower at 5 of their 154 stable charges (3%), all in oxides.", "definitions": "Couplings are for H = S·A·I, with the state's whole spin S, and include the sign of the isotope's magnetic moment. The isotropic part a is the contact term. The axial part b is half of the dipolar principal value of largest size, so an axial tensor has a + 2b along its axis and a − b across it. At g = 2, 28.0 MHz splits a line by 1 mT. Vzz is the electric field gradient's principal value of largest size, and η is |Vxx − Vyy|/|Vzz|. In the methods other than HSE06, b and Vzz are from the principal values whose axes lie nearest to HSE06's. An atom's spin is the net spin, in electrons, of all the space that is nearer to it than to any other atom, so a vacancy's is shared among its neighbours. The parts by angular momentum are those within its PAW sphere, which misses much of a diffuse orbital and can take in some of a neighbour's. Places are in Å from the defect's middle. They and the axes are in the Cartesian frame of the primitive cell below. A small v is a vacancy.", "notes": ["For Cr in r²SCAN we replaced the core term by that atom's d spin times the ratio of the two in the other methods. ", "Spin lies in the d shell of Cr. Except in high-spin d⁵ and octahedral d³, the missing orbital term can change its couplings by up to a factor of three, or even their sign."], "structure_in_HSE06": {"in_words": "One Cr lies on a 6-fold site of Ge, with 6 O at 1.89 to 1.90 Å.", "atoms_as_element_x_y_z_spin": ["Cr 0.00 0.00 0.00 1.98", "O -0.86 -0.86 -1.45 0.01", "O 0.86 0.86 1.45 0.01", "O 1.34 -1.34 0.00 -0.03", "O -1.34 1.34 0.00 -0.03", "O 0.86 0.86 -1.46 0.01", "O -0.86 -0.86 1.46 0.01"]}, "spin_on_all_atoms_by_element": {"HSE06": {"Cr": 1.98, "Ge": 0.03, "O": -0.01}, "DD-PBE0": {"Cr": 1.98, "Ge": 0.03, "O": -0.01}, "r²SCAN": {"Cr": 1.97, "Ge": 0.04, "O": -0.01}, "PBEsol": {"Cr": 1.9, "Ge": 0.05, "O": 0.06}}, "isotopes": {"⁵³Cr": {"I": "3/2", "γ/2π_MHz/T": -2.411, "Q_barn": -0.15, "natural_abundance_percent": 9.501, "tests_on_radicals": {"with pure d spin": {"all_electron_a_in_HSE06_MHz": 62.9, "VASP's_error_percent": {"HSE06": 1, "r²SCAN": 27, "PBEsol": 7}}}}, "⁷³Ge": {"I": "9/2", "γ/2π_MHz/T": -1.49, "Q_barn": -0.19, "natural_abundance_percent": 7.73, "tests_on_radicals": {"with s-like spin": {"all_electron_a_in_HSE06_MHz": -209, "VASP's_error_percent": {"HSE06": -3, "r²SCAN": -4, "PBEsol": 0}}, "with pure p spin": {"all_electron_a_in_HSE06_MHz": -60.2, "VASP's_error_percent": {"HSE06": -12, "r²SCAN": -18, "PBEsol": 1}}, "VASP's_error_in_b_in_HSE06_percent": -1}}, "¹⁷O": {"I": "5/2", "γ/2π_MHz/T": -5.774, "Q_barn": -0.0256, "natural_abundance_percent": 0.038, "tests_on_radicals": {"with s-like spin": {"all_electron_a_in_HSE06_MHz": -275, "VASP's_error_percent": {"HSE06": 3, "r²SCAN": 15, "PBEsol": 6}}, "with pure p spin": {"all_electron_a_in_HSE06_MHz": -58.8, "VASP's_error_percent": {"HSE06": 5, "r²SCAN": 69, "PBEsol": 19}}, "VASP's_error_in_b_in_HSE06_percent": 2}}}, "about_the_shells": "No symmetry was imposed on the runs. The approximate point group has those of the crystal's operations that keep the nearby atoms within 0.07 Å (0.2 Å in a flexible network, if its bonds match), and the main spins and their couplings within 15%, in HSE06 or on a mesh if one was run. Spins and tensors are averaged over it, since the supercell and its k-point often have less symmetry than the defect. Where they split like nuclei by more than that, the group found is too low. A shell is the nuclei of one element that lie about as far from the defect's middle and whose principal values match within about 5% of the largest, by symmetry or by chance. Its values are their mean, and its place, neighbours and axis are those of one of them. Only the defect's own atoms, those with the most spin and the most strongly coupled are given, and none that lies nearly as close to the defect's image in the next cell. The values are for one frozen structure, whose spin can be gathered on fewer atoms than ESR finds. A real centre that hops or tunnels between like distortions shows their average, and one on another of the host's sites may differ.", "approximate_point_group": "D2h", "shells": [{"nucleus": "⁵³Cr", "count": 1, "role": "the defect's own and the one with the most spin in HSE06", "place_Å": "0.00 0.00 0.00", "neighbours": "6 O at 1.89 to 1.90 Å", "spin_on_each_atom": {"HSE06": 1.98, "DD-PBE0": 1.976, "r²SCAN": 1.973, "PBEsol": 1.896}, "spin_in_its_sphere_in_HSE06": {"s": 0.017, "p": 0.024, "d": 1.971}, "isotropic_a_MHz": {"HSE06": 28.5, "DD-PBE0": 28.7, "r²SCAN": 24.6, "PBEsol": 26.6}, "core's_part_of_a_in_HSE06_MHz": 57.5, "axial_b_MHz": {"HSE06": -9.79, "DD-PBE0": -9.82, "r²SCAN": -8.66, "PBEsol": -9.14}, "principal_values_in_HSE06_MHz": [41.3, 35.3, 8.94], "axis_of_b_in_HSE06": "0.00 0.00 1.00", "quadrupole_coupling_eQVzz/h_MHz": {"HSE06": 40.9, "DD-PBE0": 41.0, "r²SCAN": 36.3, "PBEsol": 35.3}, "η_in_HSE06": 0.05}, {"nucleus": "⁷³Ge", "count": 2, "place_Å": "0.00 0.00 2.87", "from_the_nearest_atom_with_the_most_spin_Å": 2.87, "neighbours": "6 O at 1.86 to 1.91 Å", "spin_on_each_atom": {"HSE06": 0.008, "DD-PBE0": 0.008, "r²SCAN": 0.009, "PBEsol": 0.011}, "spin_in_its_sphere_in_HSE06": {"s": 0.006, "p": 0.004}, "isotropic_a_MHz": {"HSE06": -10.2, "DD-PBE0": -10.2, "r²SCAN": -13.2, "PBEsol": -15.9}, "axial_b_MHz": {"HSE06": -0.31, "DD-PBE0": -0.31, "r²SCAN": -0.3, "PBEsol": -0.32}, "principal_values_in_HSE06_MHz": [-10.8, -9.88, -9.87], "axis_of_b_in_HSE06": "0.00 0.00 1.00", "quadrupole_coupling_eQVzz/h_MHz": {"HSE06": 17.5, "DD-PBE0": 17.5, "r²SCAN": 16.1, "PBEsol": 15.5}, "η_in_HSE06": 0.98}, {"nucleus": "¹⁷O", "count": 2, "place_Å": "-1.34 1.34 0.00", "from_the_nearest_atom_with_the_most_spin_Å": 1.9, "neighbours": "2 Ge at 1.89 Å and 1 Cr at 1.90 Å", "spin_on_each_atom": {"HSE06": -0.029, "DD-PBE0": -0.028, "r²SCAN": -0.03, "PBEsol": -0.021}, "spin_in_its_sphere_in_HSE06": {"s": -0.002, "p": -0.036}, "isotropic_a_MHz": {"HSE06": 5.39, "DD-PBE0": 5.29, "r²SCAN": 4.48, "PBEsol": 4.21}, "core's_part_of_a_in_HSE06_MHz": -2.9, "axial_b_MHz": {"HSE06": 2.22, "DD-PBE0": 2.19, "r²SCAN": 2.42, "PBEsol": 1.94}, "principal_values_in_HSE06_MHz": [9.82, 4.57, 1.79], "axis_of_b_in_HSE06": "0.71 0.71 0.00", "quadrupole_coupling_eQVzz/h_MHz": {"HSE06": 5.88, "DD-PBE0": 5.87, "r²SCAN": 5.58, "PBEsol": 5.51}, "η_in_HSE06": 0.02}, {"nucleus": "¹⁷O", "count": 4, "place_Å": "-0.86 -0.86 -1.45", "from_the_nearest_atom_with_the_most_spin_Å": 1.89, "neighbours": "2 Ge at 1.87 to 1.91 Å and 1 Cr at 1.89 Å", "spin_on_each_atom": {"HSE06": 0.009, "DD-PBE0": 0.01, "r²SCAN": 0.011, "PBEsol": 0.02}, "spin_in_its_sphere_in_HSE06": {"s": -0.001, "p": -0.006}, "isotropic_a_MHz": {"HSE06": 2.69, "DD-PBE0": 2.61, "r²SCAN": 0.83, "PBEsol": 2.45}, "core's_part_of_a_in_HSE06_MHz": -0.35, "axial_b_MHz": {"HSE06": 1.61, "DD-PBE0": 1.59, "r²SCAN": 1.06, "PBEsol": 1.44}, "principal_values_in_HSE06_MHz": [5.91, 1.87, 0.31], "axis_of_b_in_HSE06": "0.35 0.35 0.87", "quadrupole_coupling_eQVzz/h_MHz": {"HSE06": 6.41, "DD-PBE0": 6.4, "r²SCAN": 6.04, "PBEsol": 5.85}, "η_in_HSE06": 0.39}, {"nucleus": "¹⁷O", "count": 4, "place_Å": "-1.35 1.35 2.87", "from_the_nearest_atom_with_the_most_spin_Å": 3.45, "neighbours": "3 Ge at 1.87 to 1.91 Å", "spin_on_each_atom": {"HSE06": 0.003, "DD-PBE0": 0.003, "r²SCAN": 0.003, "PBEsol": 0.004}, "spin_in_its_sphere_in_HSE06": {"s": 0.001, "p": 0.002}, "isotropic_a_MHz": {"HSE06": -2.29, "DD-PBE0": -2.29, "r²SCAN": -2.79, "PBEsol": -3.44}, "core's_part_of_a_in_HSE06_MHz": 0.14, "axial_b_MHz": {"HSE06": -0.4, "DD-PBE0": -0.4, "r²SCAN": -0.44, "PBEsol": -0.48}, "principal_values_in_HSE06_MHz": [-3.09, -2.15, -1.63], "axis_of_b_in_HSE06": "-0.55 0.55 0.63", "quadrupole_coupling_eQVzz/h_MHz": {"HSE06": 7.98, "DD-PBE0": 7.96, "r²SCAN": 7.78, "PBEsol": 7.73}, "η_in_HSE06": 0.06}, {"nucleus": "⁷³Ge", "count": 4, "place_Å": "2.20 2.20 -1.44", "from_the_nearest_atom_with_the_most_spin_Å": 3.43, "neighbours": "6 O at 1.88 to 1.92 Å", "spin_on_each_atom": {"HSE06": 0.002, "DD-PBE0": 0.002, "r²SCAN": 0.002, "PBEsol": 0.003}, "spin_in_its_sphere_in_HSE06": {"s": 0.001, "p": 0.001}, "isotropic_a_MHz": {"HSE06": -1.48, "DD-PBE0": -1.48, "r²SCAN": -2.09, "PBEsol": -2.67}, "axial_b_MHz": {"HSE06": -0.12, "DD-PBE0": -0.12, "r²SCAN": -0.13, "PBEsol": -0.14}, "principal_values_in_HSE06_MHz": [-1.73, -1.36, -1.36], "axis_of_b_in_HSE06": "0.67 0.67 -0.30", "quadrupole_coupling_eQVzz/h_MHz": {"HSE06": 16.7, "DD-PBE0": 16.7, "r²SCAN": 15.4, "PBEsol": 15.0}, "η_in_HSE06": 0.58}, {"nucleus": "⁷³Ge", "count": 4, "place_Å": "2.21 -2.20 -1.44", "from_the_nearest_atom_with_the_most_spin_Å": 3.43, "neighbours": "6 O at 1.87 to 1.91 Å", "spin_on_each_atom": {"HSE06": 0.002, "DD-PBE0": 0.002, "r²SCAN": 0.003, "PBEsol": 0.003}, "spin_in_its_sphere_in_HSE06": {"s": 0.001, "p": 0.002}, "isotropic_a_MHz": {"HSE06": -1.38, "DD-PBE0": -1.36, "r²SCAN": -2.07, "PBEsol": -2.54}, "axial_b_MHz": {"HSE06": -0.14, "DD-PBE0": -0.14, "r²SCAN": -0.15, "PBEsol": -0.15}, "principal_values_in_HSE06_MHz": [-1.66, -1.24, -1.23], "axis_of_b_in_HSE06": "-0.60 0.60 0.54", "quadrupole_coupling_eQVzz/h_MHz": {"HSE06": 17.5, "DD-PBE0": 17.5, "r²SCAN": 16.3, "PBEsol": 16.0}, "η_in_HSE06": 0.67}, {"nucleus": "¹⁷O", "count": 8, "place_Å": "3.55 -0.85 -1.43", "from_the_nearest_atom_with_the_most_spin_Å": 3.92, "neighbours": "3 Ge at 1.88 to 1.91 Å", "spin_on_each_atom": {"HSE06": 0.0, "DD-PBE0": 0.0, "r²SCAN": -0.001, "PBEsol": 0.0}, "isotropic_a_MHz": {"HSE06": -0.31, "DD-PBE0": -0.32, "r²SCAN": -0.41, "PBEsol": -0.53}, "core's_part_of_a_in_HSE06_MHz": -0.02, "axial_b_MHz": {"HSE06": -0.14, "DD-PBE0": -0.14, "r²SCAN": -0.11, "PBEsol": -0.14}, "principal_values_in_HSE06_MHz": [-0.59, -0.19, -0.16], "axis_of_b_in_HSE06": "0.97 -0.10 -0.24", "quadrupole_coupling_eQVzz/h_MHz": {"HSE06": 8.0, "DD-PBE0": 7.99, "r²SCAN": 7.81, "PBEsol": 7.76}, "η_in_HSE06": 0.09}], "agreement_between_methods": {"about": "Each is against HSE06. The overlap is 1 − Σ|s − s′|/Σ(|s| + |s′|) over all atoms, and is 1 where their spins are the same. The counts and the mean are over the shells above that have a principal value of 5 MHz or more in HSE06, and the mean is of the changes' sizes, in the principal value whose axis lies nearest to that of HSE06's largest. DD-PBE0 has nearly HSE06's share of exact exchange in this host, so their agreement is little test.", "DD-PBE0": {"overlap_of_the_atoms'_spins": 1.0, "shells_with_the_same_sign_of_a": "4 of 4", "same_strongest_shell": true, "mean_change_in_the_largest_principal_value_percent": 1}, "r²SCAN": {"overlap_of_the_atoms'_spins": 0.99, "shells_with_the_same_sign_of_a": "4 of 4", "same_strongest_shell": true, "mean_change_in_the_largest_principal_value_percent": 24}, "PBEsol": {"overlap_of_the_atoms'_spins": 0.96, "shells_with_the_same_sign_of_a": "4 of 4", "same_strongest_shell": true, "mean_change_in_the_largest_principal_value_percent": 22}}, "host_crystal": {"space_group": "P4_2/mnm", "primitive_cell_Å": ["0.0000 0.0000 2.8701", "4.4116 0.0000 0.0000", "0.0000 4.4116 0.0000"], "supercell_matrix": [[3, 0, 2], [-3, 2, 0], [-3, 0, 2]], "nearest_image_Å": 12.3}, "run_times": ["a rough start in PBEsol or PBEsol+U, an HSE06 relaxation, and the couplings in HSE06 and then in the three other methods, in VASP (144 atoms): 13,129 s on 16 vCPUs (Intel Xeon)."]}